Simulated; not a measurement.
{"formula": "Co2NiIrAl4", "space_group": "R-3m", "property": "vacancy", "of": {"defect": "Ni vacancy", "ends_as": "Co on Ni's site beside a vacancy of Co", "charge": 0}, "method": {"name": "r²SCAN supercell, relaxed in a fixed cell", "program": "dft", "known_error": "In 25 pure metals the vacancy's energy was 0.3 eV from the measured one on average and up to 1.1 eV off; no alloy or metallic compound was checked, and of magnetic compounds only two oxides, whose O vacancies were 0.3 and 0.9 eV too high."}, "notes": ["Those differ slightly, which adds to the error of any difference between the runs, and can by itself fail a check.", "It is in an antiferromagnetic supercell of 96 atoms that repeats every 10.9 Å.", "In the compound the chemical potential of Ni is at most its element's, and wherever it is lower, the vacancy costs less by as much.", "The values leave out spin–orbit coupling.", "The remaining notes are on the crystal's structure and ground state.", "r²SCAN puts the magnetic metals Cr, Fe and Co too low in energy beside many of their compounds, so one that has been made can seem unstable, most of all where that element is among its competing phases.", "r²SCAN can give a metal moments that are too large, or that the real one lacks, and can choose the wrong order."], "caution": "The crystal's structure or ground state is in some doubt; see the notes after the results.", "values": {"formation_energy_with_its_atom_put_in_its_element_eV": 1.27, "the_same_with_no_atom_moved_eV": 1.95, "element_as": "ferromagnetic fcc Ni (space group Fm-3m)", "change_of_net_moment_muB": 1.8}, "structure": {"cell": {"a": 4.107, "c": 20.11}, "sites": [["Co", "6c", 0, 0, 0.2512], ["Ni", "3a", 0, 0, 0], ["Ir", "3b", 0, 0, 0.5], ["Al", "6c", 0, 0, 0.1233], ["Al", "6c", 0, 0, 0.3735]], "relaxed_in": "r²SCAN", "starting_structure": "a calculated one from the Alexandria database"}, "ground_state": {"method": "r²SCAN", "program": "dft", "energy_above_hull_meV_per_atom": 6, "magnetic_order": "antiferromagnetic"}, "notes_on_the_results": {"notes": ["Relaxing moves the nearest atoms: 8 Al by 0.04 Å inwards on average; 6 Co by between 2.83 Å inwards and 0.01 Å outwards. One Co atom moves into the empty site and leaves its own, so the defect is an antisite beside a vacancy of Co. The distances that shorten by 0.4 Å or more, to under 3.6 Å, are 4 Al–Co from 4.77 to 2.45 Å, 1 Co–Co from 5.74 to 2.83 Å and 4 Co–Co from 4.08 to 2.90 Å.", "A learned potential (PET-OMat) gave DFT its first guess, and found no other low minimum by pushing the atoms around this vacancy. The potential also relaxed nearby atoms of other elements into the empty site. Only its lowest result was a further starting structure for DFT, with one Co moved in from 2.9 Å away. That led to the lowest form. A form with the site still empty could persist behind a barrier, which wasn't calculated. Such a search can miss a still lower form. Also relaxed: the same site from its first guess, 0.45 eV higher (its largest move is Al's 0.09 Å).", "The remaining notes are on the crystal's structure and ground state.", "In its magnetic order, a distortion strains the crystal by up to 0.4% and shifts atoms by up to 0.01 Å, which is averaged out in the structure that is given."]}, "run_times": {"this_property": ["The learned potential PET-OMat, relaxations of a supercell with a vacancy (95 atoms, 1 defect position): 29 s on 16 vCPUs (AMD EPYC).", "r²SCAN relaxation in a fixed cell, 2 runs (95 atoms, 18 k-points, spin-polarised, 4 steps): 20 to 35 min each on 16 vCPUs.", "r²SCAN single point, 3 runs (spin-polarised): from 23 s (16 atoms, 108 k-points) to 9.7 min (95 atoms, 18 k-points) on 16 vCPUs, summing to 13 min.", "r²SCAN single point (95 atoms, 144 k-points, spin-polarised): 19 min on 32 vCPUs (AMD EPYC).", "r²SCAN single point, 2 runs (95 atoms, 18 k-points, spin-polarised): 3.2 to 7.4 min each on 16 vCPUs (Intel Xeon).", "r²SCAN single point (95 atoms, 144 k-points, spin-polarised): 14 min on 32 vCPUs (Intel Xeon).", "r²SCAN relaxation in a fixed cell (96 atoms, 18 k-points, spin-polarised, 4 steps): 6.5 min on 16 vCPUs (Intel Xeon).", "Together these used 40 vCPU-hours.", "Its runs, timed or not, include those on the perfect crystal, but not any shared ones behind its element's energy.", "Besides those, the learned potential PET-OMat, relaxations with an atom of another element moved into the empty site: 23 min on 16 vCPUs (AMD EPYC), for 64 vacancies at once."]}}